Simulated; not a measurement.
{"film": "amorphous In–Ga–Zn oxide (In:Ga:Zn = 1:3:2)", "defect": "one added H", "method": "Plane-wave PAW DFT in VASP 6.6.1, with the potentials In_d, Ga_d_GW, Zn, O and H, at 450 eV, in a periodic amorphous cell of about 72 metal atoms, made self-consistent at the one k-point (¼, ¼, ¼). Each run begins with a rough one in PBEsol, which in a charged cell gives a BRMIX warning, as it starts from neutral atoms. Every run is a single point at a structure that r²SCAN relaxed in our DFT code, in a cell that a learned potential had quenched. A defect's structure is a minimum from a search about one site. It needn't be the lowest there, nor its charge the stable one. The cell has one defect for about 100 O, and a uniform background cancels any charge. Its O are matched to the perfect film's by the least movement, which also names any vacant site, and a distance from the defect is from the nearest of that site and its H. r²SCAN and LAK are meta-GGAs, and HSE06 is a screened hybrid. A quadrupole coupling, as NMR sees it, is C_Q = eQV_zz/h, where V_zz is the largest principal value in size of the electric field gradient at the nucleus, with the atoms at rest and no spin. η is that tensor's asymmetry, from 0 to 1, and near 1 the sign of C_Q means little. Q is 2.85783 for ²H, −25.58 for ¹⁷O, 772 for ¹¹⁵In, 107 for ⁷¹Ga and 122 for ⁶⁷Zn, in mb (Pyykkö, Mol. Phys. 116, 1328, 2018), the last good to 8%. The cores are frozen, so their polarisation is left out. The atoms described are any H, any hydroxyl's O, the nearest metal to any H on metal and, where electrons are trapped, the nearby metal or pair of metals whose spheres gain most s electrons in r²SCAN. Beside an H, those must also match the metals that hold the electrons in our DFT code. If that leaves no O or no metal, the most changed one is added, which is that within 4 Å whose 1s level the defect moves most, up or down. In, Ga and Zn count as bonded to O within 2.65, 2.35 and 2.5 Å, and to H within 2.45, 2.2 and 2.25, and H to O within 1.3.", "film's_making": "The film is modelled by 8 cubic, periodic and stoichiometric cells of 168 atoms, with no surface and no hydrogen of their own. A learned potential cooled each from a melt, at 10 K/ps from 1,900 to 700 K, at no pressure. r²SCAN relaxed the cells to zero pressure, though a cube keeps a shear stress of about 1 GPa, and aged them: it put a vacancy (neutral, and +2) or a proton at each O, or a hydride beside each metal atom, relaxed, undid that and relaxed again, and kept any form that was over 0.04 eV lower with no O–O or metal–metal bond. A wider search can still find lower ones. A sputtered or ALD film isn't made so, and its structure may differ.", "known_errors": "Against PySCF's r²SCAN with all electrons in 11 small molecules, the gradients at In, Ga and Zn were on average 10 to 12% too small with the usual potentials, and 2 to 4% with semicore ones, which free the next s and p shells. With either they were about 4% too small at O, and 3% too large at H. In four cells of amorphous InGaZnO₄, semicore potentials raised In's by 10%, Ga's by 9% and Zn's by 4%. No value here is corrected for that. In five defects' cells with the usual potentials, a cutoff of 600 eV or four k-points moved an element's in r²SCAN by under 1% on average. No larger cell was tried, and no second code has repeated a film.", "lab_check": "Against seven measured couplings of Zn, Ga and O in crystalline oxides and hydroxides, r²SCAN's median miss was 20%, which misses our bar of 15%, LAK's 20% and HSE06's 18%. r²SCAN's were 20 to 26% too small at three Ga, 43% at the one Zn, and up to 17% too large at three O. With semicore potentials, which we tried afterwards, its median miss was 18%. We found none at In or H, or in a film.", "series": "Quadrupole couplings: added H atoms in amorphous In–Ga–Zn oxide (In:Ga:Zn = 1:3:2)", "cell": {"name": "cell 4, site 130", "atoms_with_no_defect": "In12 Ga36 Zn24 O96", "side_Å": 12.92, "film's_density_g/cm³": 5.48}, "charge": "−1", "hydrogen_is": "H on metal", "atoms_within_4_Å_of_the_defect_or_described_below,_by_their_numbers_in_this_cell,_xyz_in_Å": "H 168: 0.00 0.00 0.00; Zn 70: 1.19 0.96 0.91; In 3: 0.28 0.18 -1.88; O 130: 1.70 -0.88 1.54; O 131: 1.48 1.78 -1.14; O 158: -1.04 -1.46 -1.96; O 100: -0.40 2.02 1.69; Ga 40: 1.89 -1.91 0.00; O 155: -1.94 1.09 -1.73; O 85: 2.07 -1.20 -1.70; O 110: 0.39 -2.95 0.34; In 9: -0.02 -2.20 2.33; Ga 45: -2.63 -0.62 -1.73; Zn 68: -1.62 0.89 2.75; Zn 60: -1.93 2.76 0.61; O 105: -1.07 -0.78 3.41; O 72: -3.15 1.47 1.44; O 136: 2.28 2.02 2.24; O 115: -3.82 -1.09 -0.39", "about_this_form": ["This form came from a search for H on metal, which usually isn't the lowest at this charge: in r²SCAN a hydroxyl beside a metal–metal bond is often lower."], "nuclei": [{"nucleus": "²H of atom 168", "is": "an H on metal", "neighbours_(and_how_many_O_each_metal_has)": "Zn at 1.78 Å (4 O), In at 1.91 Å (5 O); nearest O at 2.45 and 2.58 Å", "C_Q_MHz": {"r²SCAN": 0.035, "LAK": 0.037, "HSE06": 0.036}, "η": {"r²SCAN": 0.69, "LAK": 0.66, "HSE06": 0.72}}, {"nucleus": "¹⁷O of atom 158", "is": "the most changed O within 4 Å", "neighbours_(and_how_many_O_each_metal_has)": "Ga at 1.82 Å (4 O), Zn at 1.89 Å (4 O), In at 2.10 Å (5 O)", "from_the_defect_Å": 2.66, "in_the_perfect_film": "Ga at 1.84 Å (4 O), Zn at 1.94 Å (4 O), In at 2.07 Å (5 O)", "moved_from_there_Å": 0.21, "in_the_perfect_film_in_r²SCAN": {"C_Q_MHz": 5.0, "η": 0.34}, "C_Q_MHz": {"r²SCAN": 5.3, "LAK": 4.89, "HSE06": 5.5}, "η": {"r²SCAN": 0.55, "LAK": 0.59, "HSE06": 0.53}}, {"nucleus": "⁶⁷Zn of atom 70", "is": "the nearest metal to an H on metal", "neighbours": "O at 2.01, 2.02, 2.06 and 2.23 Å; H at 1.78 Å; nearest metal In at 2.97 Å", "from_the_defect_Å": 1.78, "in_the_perfect_film": "O at 1.90, 1.97, 2.02 and 2.07 Å; nearest metal In at 2.89 Å", "moved_from_there_Å": 0.22, "in_the_perfect_film_in_r²SCAN": {"C_Q_MHz": 18.6, "η": 0.54}, "C_Q_MHz": {"r²SCAN": 19.2, "LAK": 19.9, "HSE06": 19.8}, "η": {"r²SCAN": 0.47, "LAK": 0.49, "HSE06": 0.51}}], "other_atoms_within_4_Å": {"columns": "the atom (and its neighbours), its distance from the defect in Å, C_Q in MHz in the perfect film in r²SCAN, the same here in r²SCAN, LAK and HSE06, and η here in r²SCAN", "rows": ["In 3 (5 O and 1 H, was 5 O) 1.91 -276 296 296 312 0.38", "O 130 (InGa2Zn, was InGaZn) 2.45 4.08 -1.52 -1.58 -1.53 0.58", "O 131 (InGaZn2) 2.58 -2.42 1.41 1.29 1.52 0.48", "O 100 (InZn3) 2.67 -2.39 -2.43 -2.25 -2.60 0.19", "Ga 40 (4 O) 2.69 -9.2 -13.6 -13.6 -14.3 0.94", "O 155 (InGa2) 2.82 -4.74 -5.26 -4.92 -5.47 0.66", "O 85 (InGa2) 2.94 5.68 5.53 5.20 5.73 0.83", "O 110 (InGa2) 2.99 5.43 5.48 5.16 5.65 0.09", "In 9 (6 O) 3.20 -221 -243 -240 -256 0.41", "Ga 45 (4 O) 3.21 -17.1 -16.2 -16.2 -16.9 0.25", "Zn 68 (4 O) 3.31 24.4 23.8 24.3 24.5 0.68", "Zn 60 (4 O) 3.42 -21.7 -22.8 -23.1 -23.9 0.21", "O 105 (InGaZn) 3.66 5.12 5.41 4.93 5.67 0.33", "O 72 (InGaZn2) 3.76 -3.99 -3.82 -3.54 -3.99 0.40", "O 136 (In3Zn) 3.78 2.53 2.58 2.37 2.67 0.74", "O 115 (Ga2Zn) 3.99 6.44 6.38 5.91 6.58 0.19"]}, "run_times": ["r²SCAN ground state, with core levels and field gradients, in VASP, 2 runs (168 to 169 atoms): 619 to 820 s each on 16 vCPUs (Intel Xeon).", "LAK ground state, with core levels and field gradients, in VASP (169 atoms): 799 s on 16 vCPUs (AMD EPYC).", "HSE06 ground state, with core levels and field gradients, in VASP (169 atoms): 3,398 s on 16 vCPUs (AMD EPYC)."]}